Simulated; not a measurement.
{"material": "amorphous La₃₈Zr₂₅Al₁₉Hf₁₈ oxynitride with 34% N", "family": "amorphous high-κ oxides", "design": {"base": "La", "second": "Zr", "second_percent": 25, "third": "Hf", "third_percent": 18, "fourth": "Al", "fourth_percent": 19, "nitrogen": 34}, "nominal_atomic_percent": {"Al": 7.71, "Hf": 7.3, "La": 15.41, "N": 20.21, "O": 39.23, "Zr": 10.14}, "method": "One cell of this glass, which learned potentials quenched from the melt and DFT then relaxed. One cell's values scatter about the glass's. Springs kept the hot anions from pairing. So fast a quench leaves more disorder than a real glass has, and the composition may really crystallise or unmix. VASP then calculated the cells in r²SCAN+rVV10 at one k-point, without spin. A cell counts as relaxed if no force is over 0.15 eV/Å. A learned potential proposes how the ions follow a strain or a field, and directions in which it slides are pinned. That can leave one cell's modulus a fifth too high. The moduli are Voigt's averages, an upper bound. Neighbours are counted within 1.32 times the cation's usual distance to its three nearest anions, and their means are over the cations. The mean bond length averages each kind of bond's median. The formation energy is from the elements' crystals and molecules, whose runs had their own cutoff and k-meshes, with no correction. The electrons' responses are plain r²SCAN's. The spectrum is of independent electrons on a finer mesh, with the empty bands raised by HSE06's shift. Tauc's line is fitted where α is 30,000 to 200,000 per cm, and no gap is given where it ends well below the cells' lowest transitions. The index is at 633 nm, from ε∞ in a finite field, with that spectrum's dispersion.", "check_against_measurements": {"summary": "Against measurements on dense films and bulk glasses of oxides and oxynitrides, this method's mean error, and its root-mean-square error in a change, were: density 1% low and 5% (45 cases); Young's modulus 18% low and 21% (29 cases); index 1% high and 3% (34 cases); dielectric constant κ 3% low and 37% (76 cases); Tauc gap 13% low and 23% (31 cases, and 1 with no value). Over amorphous materials of all sorts, they were 1% high and 2% for 50 bond lengths, and 1% high and 13% for 53 coordination numbers. No formation energy or thermal conductivity was compared.", "properties": {"density": {"bar": "met", "least_change_taken_as_resolved": "12%"}, "Young's modulus": {"bar": "missed, with an error in a change of 21% (23% among films), against a bar of 11% and 64% for predicting no change", "least_change_taken_as_resolved": "26%"}, "refractive index": {"bar": "missed, with an error in a change of 4.1% among films, against a bar of 3.5% and 19% for predicting no change", "least_change_taken_as_resolved": "7%"}, "dielectric constant κ": {"bar": "missed, with an error in a change of 37% (45% among films), against a bar of 15% and 90% for predicting no change", "least_change_taken_as_resolved": "57%"}, "Tauc gap": {"bar": "missed, with an error in a change of 23%, against a bar of 9% and 39% for predicting no change", "least_change_taken_as_resolved": "26%"}, "mean bond length": {"bar": "missed, with an error in a change of 2.7% among films, against a bar of 2% and 22% for predicting no change", "least_change_taken_as_resolved": "4%"}, "mean coordination number": {"bar": "missed, with an error in a change of 13% (15% among films), against a bar of 10% and 69% for predicting no change", "least_change_taken_as_resolved": "17%"}}}, "known_limit": "In the comparison with measurements, five of nine films with much La or Zr had a calculated κ of 1.6 to 1.8 times the measured one, though two of LaLuO₃ had a third too little. So a rise in κ that comes from adding either may not be real.", "atoms_in_the_cell": {"Al": 7, "Hf": 7, "La": 15, "N": 20, "O": 39, "Zr": 11}, "density_g_per_cm3": 6.07, "youngs_modulus_gpa": 75.182, "mean_coordination": 5.5, "mean_bond_length_angstrom": 2.255, "formation_energy_ev_per_atom": -2.855, "static_dielectric_constant": 22.531, "refractive_index": 2.254, "tauc_gap_ev": 3.492, "bulk_modulus_gpa": 76.934, "shear_modulus_gpa": 28.113, "electronic_dielectric_constant": 4.81, "hse06_gap_between_levels_at_gamma_ev": 3.31, "failures": [], "structure_from_the_learned_potential": {"cubic_cell_side_angstrom": 11.434, "positions_angstrom": {"Al": [[5.752, 11.281, 0.367], [5.566, 7.9, 9.798], [10.644, 1.19, 8.682], [10.156, 2.186, 3.49], [0.978, 7.092, 1.148], [3.65, 3.698, 5.392], [7.437, 9.211, 7.623]], "Hf": [[8.996, 2.573, 0.953], [10.8, 9.147, 8.096], [1.657, 2.672, 2.83], [8.837, 10.855, 10.34], [7.965, 11.191, 3.303], [7.516, 8.654, 1.513], [2.405, 1.109, 7.793]], "La": [[8.969, 7.079, 10.436], [4.072, 8.305, 1.077], [3.45, 9.113, 6.988], [3.449, 4.225, 8.528], [6.268, 4.349, 11.133], [5.81, 0.946, 8.558], [3.057, 1.483, 11.329], [5.431, 2.157, 2.806], [10.104, 5.681, 2.625], [11.412, 10.005, 1.307], [6.021, 6.266, 7.128], [2.933, 11.047, 4.01], [0.09, 3.25, 6.239], [3.467, 6.452, 4.243], [0.08, 3.828, 10.668]], "N": [[9.075, 9.435, 0.405], [11.334, 7.672, 2.512], [0.355, 1.686, 4.212], [8.117, 6.553, 1.414], [10.51, 3.337, 2.004], [8.248, 4.802, 7.097], [4.081, 5.23, 6.394], [7.906, 5.57, 4.45], [9.254, 2.741, 5.003], [1.456, 8.462, 11.42], [3.802, 1.973, 9.006], [3.19, 1.384, 2.526], [11.283, 6.123, 11.378], [1.785, 3.32, 0.841], [10.593, 7.257, 8.752], [0.68, 10.127, 3.644], [2.461, 2.725, 6.5], [6.438, 10.624, 1.948], [2.712, 4.131, 3.756], [2.617, 6.557, 1.803]], "O": [[8.79, 3.857, 10.649], [7.198, 2.292, 6.943], [5.803, 7.436, 2.703], [9.4, 11.156, 4.815], [3.809, 8.048, 9.901], [1.468, 11.183, 11.311], [1.852, 11.083, 6.25], [6.258, 8.355, 11.359], [8.669, 9.235, 8.899], [6.413, 6.332, 9.559], [5.869, 8.656, 8.219], [7.764, 9.134, 3.595], [7.034, 0.993, 4.451], [6.456, 3.169, 9.259], [10.644, 10.85, 9.208], [7.947, 7.88, 6.591], [0.94, 1.54, 9.047], [4.052, 4.723, 10.856], [7.48, 3.579, 1.9], [4.748, 10.408, 5.398], [9.669, 1.115, 11.105], [10.441, 3.089, 8.467], [7.319, 10.797, 6.949], [3.915, 9.113, 3.215], [10.793, 6.285, 5.026], [8.745, 1.141, 8.566], [1.349, 8.88, 8.604], [3.409, 10.788, 8.523], [4.157, 10.549, 11.365], [5.14, 4.636, 1.989], [1.405, 5.124, 9.157], [5.432, 3.39, 4.819], [2.087, 7.929, 5.307], [5.15, 7.732, 5.504], [10.662, 0.964, 6.865], [5.453, 1.628, 0.447], [9.195, 1.054, 2.409], [10.863, 9.237, 6.115], [6.852, 11.203, 10.388]], "Zr": [[0.921, 6.984, 9.742], [8.543, 0.838, 6.314], [0.333, 8.228, 4.452], [8.373, 3.285, 8.581], [5.691, 9.092, 4.197], [6.824, 5.666, 2.679], [9.048, 6.347, 5.991], [2.449, 9.835, 10.207], [7.489, 3.622, 5.38], [3.216, 4.749, 1.267], [0.006, 11.268, 5.207]]}}, "structure_relaxed_by_dft": {"cubic_cell_side_angstrom": 11.409, "positions_angstrom": {"Al": [[5.738, 11.272, 0.398], [5.565, 7.868, 9.76], [10.61, 1.162, 8.686], [10.154, 2.154, 3.495], [0.966, 7.094, 1.137], [3.635, 3.731, 5.39], [7.412, 9.191, 7.58]], "Hf": [[9.002, 2.561, 0.965], [10.739, 9.113, 8.074], [1.631, 2.68, 2.821], [8.815, 10.824, 10.306], [7.947, 11.176, 3.305], [7.508, 8.632, 1.514], [2.399, 1.107, 7.766]], "La": [[8.908, 7.015, 10.408], [4.064, 8.321, 1.055], [3.469, 9.056, 6.979], [3.467, 4.225, 8.54], [6.269, 4.308, 11.134], [5.794, 0.906, 8.556], [3.04, 1.474, 11.322], [5.378, 2.176, 2.842], [10.099, 5.647, 2.621], [11.378, 10.014, 1.29], [6.006, 6.234, 7.071], [2.893, 11.014, 3.999], [0.107, 3.31, 6.258], [3.475, 6.477, 4.223], [0.076, 3.791, 10.642]], "N": [[9.062, 9.409, 0.397], [11.292, 7.65, 2.507], [0.374, 1.669, 4.221], [8.099, 6.523, 1.4], [10.539, 3.29, 2.008], [8.267, 4.803, 7.095], [4.018, 5.283, 6.394], [7.937, 5.583, 4.438], [9.265, 2.716, 5.004], [1.454, 8.442, 11.376], [3.8, 1.97, 8.976], [3.151, 1.376, 2.502], [11.254, 6.1, 11.355], [1.787, 3.333, 0.826], [10.533, 7.207, 8.705], [0.662, 10.1, 3.642], [2.451, 2.739, 6.489], [6.394, 10.575, 1.977], [2.742, 4.113, 3.718], [2.609, 6.567, 1.785]], "O": [[8.776, 3.862, 10.651], [7.201, 2.308, 6.928], [5.794, 7.429, 2.695], [9.362, 11.133, 4.804], [3.813, 8.049, 9.846], [1.466, 11.159, 11.28], [1.833, 11.07, 6.233], [6.261, 8.332, 11.314], [8.639, 9.243, 8.86], [6.406, 6.298, 9.523], [5.857, 8.624, 8.183], [7.774, 9.114, 3.586], [7.007, 1.039, 4.42], [6.439, 3.146, 9.251], [10.64, 10.808, 9.211], [7.927, 7.863, 6.565], [0.942, 1.53, 9.02], [4.052, 4.75, 10.843], [7.493, 3.554, 1.931], [4.721, 10.389, 5.387], [9.669, 1.12, 11.065], [10.41, 3.055, 8.467], [7.268, 10.781, 6.918], [3.895, 9.09, 3.201], [10.826, 6.206, 5.021], [8.704, 1.118, 8.56], [1.318, 8.855, 8.565], [3.42, 10.77, 8.482], [4.146, 10.556, 11.334], [5.13, 4.637, 2.002], [1.384, 5.089, 9.112], [5.43, 3.462, 4.848], [2.101, 7.954, 5.271], [5.152, 7.719, 5.473], [10.62, 0.92, 6.875], [5.445, 1.647, 0.483], [9.191, 1.028, 2.388], [10.785, 9.16, 6.096], [6.835, 11.192, 10.399]], "Zr": [[0.881, 6.941, 9.71], [8.517, 0.839, 6.312], [0.323, 8.203, 4.441], [8.347, 3.277, 8.569], [5.681, 9.103, 4.167], [6.821, 5.662, 2.692], [9.078, 6.354, 5.999], [2.43, 9.806, 10.159], [7.516, 3.633, 5.364], [3.209, 4.756, 1.273], [11.402, 11.251, 5.204]]}}, "run_times": ["melt and quench on the learned potential PET-MAD-S 1.6 (with VASP's single points, to correct its pressure), 6 runs (99 to 101 atoms): 7,372 to 10,157 s each on 4 vCPUs (AMD EPYC).", "r²SCAN+rVV10 relaxation in VASP, 6 runs (99 to 101 atoms): 615 to 2,028 s each on 16 vCPUs (AMD EPYC, Intel Xeon).", "r²SCAN response to a field in VASP, 4 runs (99 to 101 atoms): 3,178 to 3,756 s each on 16 vCPUs (AMD EPYC).", "r²SCAN+rVV10 force constants in VASP, 4 runs (99 to 101 atoms): 807 to 1,447 s each on 16 vCPUs (AMD EPYC, Intel Xeon).", "r²SCAN+rVV10 elastic constants in VASP, 6 runs (99 to 101 atoms): 1,488 to 4,738 s each on 16 vCPUs (AMD EPYC, Intel Xeon).", "HSE06 levels in VASP, 4 runs (99 to 101 atoms): 368 to 746 s each on 16 vCPUs (AMD EPYC, Intel Xeon).", "r²SCAN optical spectrum in VASP, 4 runs (99 to 101 atoms): 887 to 1,207 s each on 16 vCPUs (AMD EPYC, Intel Xeon)."]}